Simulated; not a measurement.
{"formula": "AgCu2PSe4", "space_group": "I-42m", "property": "self-trapping of a carrier as a small polaron", "of": {"carrier": "hole"}, "method": {"name": "r²SCAN supercell at one k-point, searched from several distortions in PBEsol, with the carrier's self-interaction avoided by taking its energy from an orbital of the distorted, neutral cell and its forces from a run with a twentieth of it", "program": "VASP 6.6.1, with our DFT code for the permittivities", "known_error": "In 34 cases in oxides and halides, of which only three were free holes, it agreed with measurement on whether a carrier traps itself."}, "notes": ["A starting distortion around a single atom was calculated for Cu and Se, and for no other element.", "The remaining notes are on the crystal's structure and ground state.", "r²SCAN puts Cu's and Ag's filled d levels too high, so such a compound's gap is typically 0.6 to 1.1 eV too narrow, and can close."], "values": {"trapping_energy_eV": 0.0}, "structure": {"cell": {"a": 5.788, "c": 10.389}, "sites": [["Ag", "2a", 0, 0, 0], ["Cu", "4d", 0, 0.5, 0.25], ["P", "2b", 0, 0, 0.5], ["Se", "8i", 0.2214, 0.2214, 0.3693]], "relaxed_in": "r²SCAN", "starting_structure": "a calculated one from the Alexandria database"}, "ground_state": {"method": "r²SCAN", "program": "our DFT code", "energy_above_hull_meV_per_atom": 0, "magnetic_order": "none"}, "notes_on_the_results": {"notes": ["The supercell has 48 atoms, and its images lie 10.5 Å apart. In that cell, at one mean-value k-point, away from Γ, VASP relaxed five starting distortions with PBEsol, in which none bound the hole, and then the likeliest of them with r²SCAN. In r²SCAN, at that k-point, the undistorted cell's highest filled orbital is 58% on Cu, 36% on Se and 5% on Ag, counting only what lies within spheres about the atoms.", "No self-trapped hole was found. From the likeliest starting structure it spread too far to count as localised in both functionals, even when the forces that it exerts on the atoms were artificially increased. So the trapping energy is given as 0. A large polaron, wider than the cell, isn't ruled out."]}, "run_times": {"this_property": ["Our DFT code, r²SCAN single point (8 atoms, 75 k-points): 7 s on 4 vCPUs (AMD EPYC).", "Our DFT code, r²SCAN DFPT permittivity and Born charges with their ground state (8 atoms, 75 k-points): 11 min on 4 vCPUs (AMD EPYC).", "Our DFT code, r²SCAN DFPT Γ-point phonons with their ground state (8 atoms, 75 k-points): 11 min on 16 vCPUs (AMD EPYC).", "pydefect, finite-size charge corrections: 2 s on 4 vCPUs (AMD EPYC)."]}}